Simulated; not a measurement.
{"material": "Zr₂Ag on BeTe(001)", "family": "metallic compounds on III–V and II–VI semiconductors", "design": {"semiconductor": "BeTe", "face": "(001)", "contact": "Zr2Ag"}, "name": "Zr₂Ag on BeTe(001)", "semiconductor": "BeTe", "semiconductor_face": "(001)", "contact": "Zr2Ag", "contact_structure": "relaxed from COD 1509570", "contact_space_group": "I4/mmm", "spin": "none, so any magnetic order is left out", "terminating_element": null, "segregated_element": null, "method": "Periodic cells of alternating semiconductor and contact, each with two interfaces and its own orientation of the contact, which takes the strain. The learned potential PET-MAD chose each cell's endings and arrangement. Our DFT code then relaxed all but the semiconductor's middle in r²SCAN (PAW, 480 eV). A barrier joins r²SCAN's Fermi level to the bulk's HSE06 band edges through the electrostatic potential in that middle, with spin–orbit coupling in the valence edge. It and the interface energy are means of the cell's two interfaces. The interface energy is against the bulk semiconductor and the strained contact, whose strain energy is the learned potential's, at the chemical potentials given, which are in the middle of any range that is left free, and against the pure element for any added atoms. That with no reservoir has each cell at the potentials that favour it least, of those that the two crystals allow. A relaxation has settled once its forces are under 0.12 eV/Å and the next step promises under 0.03 eV, or once they are under 0.35 eV/Å and two steps have gained under 0.03 eV.", "check_against_measurements": {"summary": "This method failed its comparison with measurements on such contacts. Against 47 published barriers of cleanly laid contacts on III–V crystals, nearly all pure metals and two on an antimony-covered face, it was 0.30 eV off (root mean square), and 0.19 eV too low on average. The difference between two contacts on one crystal was 0.22 eV off, which is worse than the 0.17 eV of predicting none, though the difference between two semiconductors under one metal did beat that. These compounds, the ordered alloys and interface energies are unchecked. So these values are this method's, and aren't known to be a real contact's.", "properties": {}}, "notes": ["with one cell, the barrier is that of the arrangement found, and another search could give a different one", "every interface is clean and at 0 K; the search lets the outer 3 to 4 Å of each crystal mix, which for a reactive metal can take up most or all of the contact, as that may be only 11 Å thick", "the search is short and can miss the lowest arrangement, and the barriers have no image lowering or band bending", "the k-mesh is shifted to leave out the zone's centre, so states at a band's very edge aren't sampled; a negative barrier means that the Fermi level lies in the band, and its size is rough", "VASP supplied the band edges' small steps from the k-mesh to the true extrema, and the spin–orbit shift", "the comparison with measurements above has no II–VI crystal; in a separate one, electron barriers on ZnS, ZnTe and CdTe were nearly 0.4 eV too low"], "caution": "Some of these results are doubtful; see the notes after them.", "electron_barrier_eV": 1.24, "hole_barrier_eV": 1.16, "hse06_band_gap_eV": 2.41, "interface_energy_J_per_m2": 0.1, "interface_energy_with_no_reservoir_J_per_m2": 0.53, "values_are": "means over the cells", "cells_without_a_result": 0, "barrier_standard_error_eV": 0.14, "barrier_standard_error_is": "from the 0.14 eV by which such a contact's cells usually scatter", "chemical_potentials_against_the_elements_eV": {"Be": -0.47, "Te": -0.47, "Zr": -0.08, "Ag": -0.16}, "cells": [{"contact_face": "(001)", "contact_strains_percent": [-2.9, -2.9], "area_angstrom2": 80.1, "formula": "Ag16Be40Te46Zr51", "electron_barrier_eV": 1.24, "hole_barrier_eV": 1.16, "interface_energy_J_per_m2": 0.1, "k_mesh": [4, 4, 1], "largest_force_eV_per_angstrom": 0.085, "relaxation_settled": true, "thickest_mixed_layer_angstrom": 1.2, "contact_atoms": 67, "contact_atoms_over_3.6_angstrom_from_the_semiconductors": 47, "structure_from_the_learned_potential": {"lattice_angstrom": [[4.002, 8.005, 0.0], [-8.005, 4.002, 0.0], [-0.536, -3.029, 42.778]], "species": ["Zr", "Zr", "Zr", "Zr", "Zr", "Zr", "Zr", "Zr", "Zr", "Zr", "Zr", "Zr", "Zr", "Zr", "Zr", "Zr", "Te", "Te", "Te", "Zr", "Te", "Te", "Te", "Be", "Be", "Be", "Be", "Be", "Te", "Te", "Te", "Te", "Te", "Be", "Be", "Be", "Be", "Be", "Te", "Te", "Te", "Te", "Te", "Be", "Be", "Be", "Be", "Be", "Te", "Te", "Te", "Te", "Te", "Be", "Be", "Be", "Be", "Be", "Te", "Te", "Te", "Te", "Te", "Be", "Be", "Be", "Be", "Be", "Te", "Te", "Te", "Te", "Te", "Be", "Be", "Be", "Be", "Be", "Te", "Te", "Te", "Te", "Te", "Be", "Be", "Be", "Be", "Be", "Te", "Te", "Te", "Te", "Te", "Be", "Be", "Be", "Be", "Te", "Zr", "Zr", "Te", "Te", "Te", "Te", "Be", "Zr", "Zr", "Zr", "Zr", "Zr", "Zr", "Zr", "Zr", "Zr", "Zr", "Zr", "Zr", "Zr", "Zr", "Zr", "Zr", "Ag", "Ag", "Ag", "Ag", "Ag", "Ag", "Ag", "Ag", "Zr", "Zr", "Zr", "Zr", "Zr", "Zr", "Zr", "Zr", "Zr", "Zr", "Zr", "Zr", "Zr", "Zr", "Zr", "Zr", "Ag", "Ag", "Ag", "Ag", "Ag", "Ag", "Ag", "Ag"], "cartesian_positions_angstrom": [[-1.828, 8.498, -16.454], [-6.911, 3.619, -16.266], [-2.743, 1.513, -16.27], [-3.842, 4.538, -16.233], [-5.012, 7.499, -16.213], [-0.794, 5.416, -16.196], [2.106, 6.518, -16.14], [0.111, 2.5, -16.112], [-4.822, 2.417, -14.283], [-2.843, 6.615, -14.26], [-3.82, 9.474, -14.21], [0.064, 7.485, -14.057], [-5.781, 5.476, -13.924], [-1.939, 3.586, -13.878], [-0.902, 0.498, -13.848], [1.121, 4.539, -13.791], [-2.573, 11.211, -12.136], [0.75, 9.567, -11.911], [0.087, 2.438, -11.723], [-2.012, 8.353, -11.586], [-4.888, 8.988, -11.509], [-3.714, 5.677, -11.559], [-0.104, 6.11, -11.32], [-5.742, 6.894, -10.669], [-1.77, 2.039, -9.978], [-2.013, 5.935, -9.861], [-2.041, 10.24, -9.78], [1.827, 6.073, -9.777], [2.096, 8.085, -8.53], [-2.028, 8.05, -8.535], [-2.011, 3.957, -8.498], [-5.985, 4.156, -8.499], [1.927, 4.018, -8.45], [0.055, 8.047, -7.119], [-4.059, 8.021, -7.074], [-4.046, 3.983, -7.074], [-7.932, 4.0, -7.055], [-0.043, 3.956, -7.034], [0.0, 9.998, -5.67], [-3.991, 6.007, -5.68], [-4.001, 10.001, -5.665], [-0.006, 1.985, -5.633], [0.0, 6.022, -5.707], [2.001, 6.004, -4.245], [-2.001, 2.001, -4.245], [-2.001, 6.004, -4.245], [-2.001, 10.006, -4.245], [-6.004, 6.004, -4.245], [2.001, 8.005, -2.83], [-2.001, 4.002, -2.83], [-2.001, 8.005, -2.83], [-6.004, 4.002, -2.83], [-6.004, 8.005, -2.83], [-4.002, 8.005, -1.415], [0.0, 0.0, -1.415], [0.0, 4.002, -1.415], [0.0, 8.005, -1.415], [-4.002, 4.002, -1.415], [-4.002, 10.006, 0.0], [0.0, 2.001, 0.0], [0.0, 6.004, 0.0], [0.0, 10.006, 0.0], [-4.002, 6.004, 0.0], [-2.001, 6.004, 1.415], [-2.001, 10.006, 1.415], [-6.004, 6.004, 1.415], [2.001, 6.004, 1.415], [-2.001, 2.001, 1.415], [-2.001, 8.005, 2.83], [-6.004, 4.002, 2.83], [-6.004, 8.005, 2.83], [2.001, 8.005, 2.83], [-2.001, 4.002, 2.83], [0.0, 4.002, 4.245], [0.0, 8.005, 4.245], [-4.002, 4.002, 4.245], [-4.002, 8.005, 4.245], [4.002, 8.005, 4.245], [0.0, 5.999, 5.673], [-0.004, 10.009, 5.664], [-4.0, 5.991, 5.665], [-4.006, 10.01, 5.677], [0.004, 2.005, 5.67], [-1.999, 5.928, 7.052], [-2.015, 2.018, 7.062], [-1.986, 10.162, 7.078], [-5.991, 5.921, 7.088], [1.988, 5.986, 7.085], [-2.119, 8.019, 8.403], [2.074, 8.007, 8.472], [1.952, 3.957, 8.51], [-1.981, 3.977, 8.558], [-6.081, 4.037, 8.59], [-0.02, 8.003, 9.476], [-4.048, 4.232, 9.797], [-4.112, 8.038, 9.905], [0.006, 3.726, 9.969], [-4.085, 9.967, 11.407], [-1.61, 8.032, 11.43], [1.637, 8.08, 11.412], [-3.992, 6.17, 11.478], [-3.969, 2.535, 11.593], [-0.008, 5.594, 11.553], [0.116, 1.797, 11.642], [-2.204, 10.356, 12.791], [-5.298, 4.624, 13.816], [1.383, 3.542, 13.875], [-2.224, 5.582, 13.926], [3.557, 7.594, 13.938], [-1.558, 2.506, 14.008], [-3.494, 8.389, 14.006], [-0.379, 9.302, 14.224], [0.668, 6.569, 14.234], [-2.432, 10.581, 15.955], [0.613, 1.546, 16.131], [-4.473, 6.439, 16.144], [-3.43, 3.575, 16.17], [2.646, 5.445, 16.186], [-0.406, 4.468, 16.208], [-1.493, 7.442, 16.324], [1.683, 8.531, 16.369], [-2.439, 5.464, 18.261], [-1.39, 2.545, 18.262], [1.604, 3.483, 18.26], [-5.44, 4.468, 18.225], [-0.492, 9.57, 18.12], [0.636, 6.459, 18.191], [3.706, 7.468, 18.218], [-3.424, 8.547, 18.217], [-0.405, 4.514, 20.287], [0.594, 1.484, 20.28], [-4.39, 6.496, 20.263], [-3.414, 3.478, 20.281], [1.582, 8.494, 20.255], [2.603, 5.506, 20.294], [-2.39, 10.479, 20.308], [-1.388, 7.501, 20.264], [-2.403, 5.5, 22.47], [-1.416, 2.502, 22.438], [1.611, 3.483, 22.425], [-5.379, 4.501, 22.455], [-0.395, 9.486, 22.459], [0.583, 6.499, 22.46], [3.598, 7.496, 22.44], [-3.387, 8.462, 22.465], [-4.48, 6.516, 24.563], [-3.423, 3.45, 24.534], [-0.328, 4.433, 24.49], [0.587, 1.478, 24.466], [-2.427, 10.52, 24.47], [-1.363, 7.549, 24.549], [1.645, 8.498, 24.48], [2.613, 5.495, 24.455]]}, "structure_relaxed_in_r2scan": {"lattice_angstrom": [[4.002, 8.005, 0.0], [-8.005, 4.002, 0.0], [-0.513, -3.03, 42.81]], "species": ["Zr", "Zr", "Zr", "Zr", "Zr", "Zr", "Zr", "Zr", "Zr", "Zr", "Zr", "Zr", "Zr", "Zr", "Zr", "Zr", "Te", "Te", "Te", "Zr", "Te", "Te", "Te", "Be", "Be", "Be", "Be", "Be", "Te", "Te", "Te", "Te", "Te", "Be", "Be", "Be", "Be", "Be", "Te", "Te", "Te", "Te", "Te", "Be", "Be", "Be", "Be", "Be", "Te", "Te", "Te", "Te", "Te", "Be", "Be", "Be", "Be", "Be", "Te", "Te", "Te", "Te", "Te", "Be", "Be", "Be", "Be", "Be", "Te", "Te", "Te", "Te", "Te", "Be", "Be", "Be", "Be", "Be", "Te", "Te", "Te", "Te", "Te", "Be", "Be", "Be", "Be", "Be", "Te", "Te", "Te", "Te", "Te", "Be", "Be", "Be", "Be", "Te", "Zr", "Zr", "Te", "Te", "Te", "Te", "Be", "Zr", "Zr", "Zr", "Zr", "Zr", "Zr", "Zr", "Zr", "Zr", "Zr", "Zr", "Zr", "Zr", "Zr", "Zr", "Zr", "Ag", "Ag", "Ag", "Ag", "Ag", "Ag", "Ag", "Ag", "Zr", "Zr", "Zr", "Zr", "Zr", "Zr", "Zr", "Zr", "Zr", "Zr", "Zr", "Zr", "Zr", "Zr", "Zr", "Zr", "Ag", "Ag", "Ag", "Ag", "Ag", "Ag", "Ag", "Ag"], "cartesian_positions_angstrom": [[-1.876, 8.49, -16.433], [-6.95, 3.634, -16.291], [-2.782, 1.546, -16.274], [-3.878, 4.564, -16.236], [-5.018, 7.518, -16.214], [-0.847, 5.439, -16.178], [2.072, 6.54, -16.143], [0.103, 2.535, -16.129], [-4.891, 2.441, -14.297], [-2.868, 6.629, -14.192], [-3.865, 9.483, -14.194], [0.047, 7.523, -14.046], [-5.778, 5.49, -13.963], [-2.009, 3.592, -13.932], [-0.938, 0.516, -13.915], [1.105, 4.6, -13.827], [-2.643, 11.281, -12.139], [0.68, 9.676, -11.859], [0.066, 2.494, -11.746], [-2.033, 8.368, -11.626], [-4.9, 9.017, -11.501], [-3.753, 5.68, -11.511], [-0.092, 6.157, -11.315], [-5.747, 6.93, -10.682], [-1.771, 2.043, -9.994], [-1.996, 5.959, -9.846], [-1.927, 10.166, -9.785], [1.808, 6.084, -9.768], [2.111, 8.09, -8.524], [-2.027, 8.015, -8.492], [-2.0, 3.964, -8.495], [-5.964, 4.11, -8.485], [1.928, 4.016, -8.447], [0.06, 8.029, -7.11], [-4.055, 8.006, -7.066], [-4.03, 3.974, -7.072], [-7.918, 3.983, -7.063], [-0.038, 3.955, -7.036], [0.006, 9.992, -5.656], [-3.994, 5.994, -5.665], [-4.004, 9.996, -5.654], [-0.0, 1.975, -5.632], [0.006, 6.009, -5.686], [2.001, 6.004, -4.245], [-2.001, 2.001, -4.245], [-2.001, 6.004, -4.245], [-2.001, 10.006, -4.245], [-6.004, 6.004, -4.245], [2.001, 8.005, -2.83], [-2.001, 4.002, -2.83], [-2.001, 8.005, -2.83], [-6.004, 4.002, -2.83], [-6.004, 8.005, -2.83], [-4.002, 8.005, -1.415], [0.0, 0.0, -1.415], [0.0, 4.002, -1.415], [0.0, 8.005, -1.415], [-4.002, 4.002, -1.415], [-4.002, 10.006, 0.0], [0.0, 2.001, 0.0], [0.0, 6.004, 0.0], [0.0, 10.006, 0.0], [-4.002, 6.004, 0.0], [-2.001, 6.004, 1.415], [-2.001, 10.006, 1.415], [-6.004, 6.004, 1.415], [2.001, 6.004, 1.415], [-2.001, 2.001, 1.415], [-2.001, 8.005, 2.83], [-6.004, 4.002, 2.83], [-6.004, 8.005, 2.83], [2.001, 8.005, 2.83], [-2.001, 4.002, 2.83], [0.0, 4.002, 4.245], [0.0, 8.005, 4.245], [-4.002, 4.002, 4.245], [-4.002, 8.005, 4.245], [4.002, 8.005, 4.245], [0.013, 5.999, 5.661], [0.004, 10.009, 5.648], [-3.991, 5.995, 5.653], [-4.012, 10.014, 5.666], [0.012, 2.003, 5.654], [-1.982, 5.938, 7.044], [-2.0, 2.002, 7.052], [-1.988, 10.158, 7.052], [-5.984, 5.94, 7.077], [1.99, 5.987, 7.102], [-2.106, 8.031, 8.382], [2.078, 8.013, 8.485], [1.967, 3.952, 8.517], [-1.95, 3.97, 8.514], [-6.059, 4.042, 8.536], [-0.026, 8.118, 9.461], [-4.014, 4.206, 9.749], [-4.095, 7.982, 9.932], [0.011, 3.717, 9.982], [-4.158, 9.927, 11.402], [-1.622, 7.978, 11.437], [1.575, 8.041, 11.487], [-3.972, 6.072, 11.432], [-4.038, 2.465, 11.458], [0.001, 5.553, 11.595], [0.095, 1.788, 11.636], [-2.209, 10.33, 12.669], [-5.309, 4.636, 13.824], [1.365, 3.539, 13.923], [-2.261, 5.589, 13.964], [3.546, 7.565, 13.955], [-1.531, 2.512, 14.086], [-3.494, 8.414, 13.987], [-0.37, 9.335, 14.151], [0.675, 6.552, 14.239], [-2.42, 10.579, 16.019], [0.645, 1.516, 16.14], [-4.464, 6.462, 16.115], [-3.465, 3.58, 16.18], [2.65, 5.432, 16.202], [-0.423, 4.474, 16.25], [-1.516, 7.514, 16.308], [1.663, 8.537, 16.357], [-2.442, 5.492, 18.272], [-1.405, 2.522, 18.269], [1.602, 3.486, 18.271], [-5.444, 4.476, 18.268], [-0.471, 9.567, 18.174], [0.618, 6.486, 18.181], [3.671, 7.475, 18.241], [-3.425, 8.557, 18.267], [-0.403, 4.526, 20.292], [0.561, 1.486, 20.29], [-4.402, 6.512, 20.244], [-3.411, 3.469, 20.284], [1.585, 8.492, 20.322], [2.581, 5.536, 20.319], [-2.417, 10.498, 20.326], [-1.375, 7.52, 20.278], [-2.422, 5.513, 22.44], [-1.419, 2.537, 22.468], [1.608, 3.491, 22.443], [-5.376, 4.528, 22.46], [-0.415, 9.504, 22.479], [0.552, 6.497, 22.501], [3.598, 7.506, 22.51], [-3.397, 8.457, 22.467], [-4.469, 6.524, 24.583], [-3.433, 3.475, 24.546], [-0.354, 4.452, 24.532], [0.592, 1.508, 24.497], [-2.413, 10.522, 24.482], [-1.408, 7.548, 24.594], [1.616, 8.527, 24.504], [2.596, 5.484, 24.468]]}}], "notes_on_the_results": {"notes": ["in cell 1 the two interfaces together are rich in the semiconductor's anions, as the search could choose among a face's endings and add atoms; a real contact with fewer to draw on could have another barrier", "the search could add or remove atoms at the chemical potentials given, as if from a reservoir, and the interface energy includes what that gained; had the two crystals been their only source, with pure elements left over, the same cells would give 0.53 J/m², or less if those elements reacted in turn"]}, "run_times": ["structure search with the learned potential PET-MAD (153 atoms): 415 s on 16 vCPUs (Intel Xeon).", "r²SCAN relaxation in our DFT code (153 atoms): 227 s on 16 vCPUs (AMD EPYC).", "r²SCAN single point in our DFT code (153 atoms): 496 s on 60 vCPUs (AMD EPYC)."]}